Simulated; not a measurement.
{"formula": "LiGeBO4", "space_group": "I-4", "property": "point defect", "of": {"defect": "Mn on Li's site"}, "method": {"name": "HSE06 supercell at one k-point, with the atoms held where r²SCAN left them after a search in PBEsol, and corrected for its size", "program": "VASP 6.6.1, with our DFT code for the band gap and the permittivities, and pydefect 0.10.1 for the correction", "known_error": "Twelve levels of V to Ni in five semiconductors, none an oxide or halide, lay 0.2 eV too near the valence band on average and up to 0.75."}, "notes": ["Charges from +4 to −4 were calculated, in a supercell of 91 atoms whose images lie 10.1 Å apart. There, at one mean-value k-point, away from Γ, VASP relaxed 54 defect structures with PBEsol, and then, with r²SCAN, the best at each charge that the defect held. A relaxation stops, often at its first step in the second functional, once it is predicted to gain under 4 meV more in the first or 8 meV in the second, and that gain is counted. One that runs out of steps may have up to 50 meV left. The size correction (after Kumagai and Oba) uses a static permittivity of 6.0 to 6.9 by axis.", "Only the nearest neighbours are listed, so longer bonds may be left out.", "The remaining notes are on the crystal's structure and ground state.", "The gap in r²SCAN is typically 20 to 30% too narrow, by our tests."], "caution": "Some of these results are doubtful; see the notes after them.", "structure": {"cell": {"a": 4.496, "c": 6.909}, "sites": [["Li", "2a", 0, 0, 0], ["Ge", "2b", 0, 0, 0.5], ["B", "2c", 0, 0.5, 0.25], ["O", "8g", 0.1706, 0.287, 0.3679]], "relaxed_in": "r²SCAN", "starting_structure": "a measured one from the Crystallography Open Database"}, "values": {"host_band_gap_eV": 6.79, "stable_charges": null, "transition_levels": [{"charges": "+2/+1", "above_valence_band_eV": 1.05, "below_conduction_band_eV": 5.74}, {"charges": "+1/-1", "above_valence_band_eV": 5.22, "below_conduction_band_eV": 1.56}, {"charges": "-1/-3", "above_valence_band_eV": null, "below_conduction_band_eV": null}]}, "ground_state": {"method": "r²SCAN", "program": "our DFT code", "energy_above_hull_meV_per_atom": 0, "magnetic_order": "none"}, "notes_on_the_results": {"notes": ["VASP then ran HSE06 on eight of the defect's structures and on the perfect cell, with the atoms held. Those are the states that were stable in r²SCAN or might become so, with any other spin that lay lowest in PBEsol but that neither of the two could hold, and the hybrid hasn't tested any other charge. The valence-band top is the perfect cell's highest level, moved by r²SCAN's step from its k-point to the true top, and the gap of 6.8 eV is HSE06's by our DFT code.", "The study in r²SCAN has these doubts. At a charge of −3 the last two electrons are bound hardly more deeply, if at all, than a pair that the perfect crystal holds by itself. So they may well be the host's, and that charge isn't counted. Whether a charge more negative than −1 is stable isn't known, since that turns on an energy that this method can't give. The hybrid ran only on its structures, so a level beside a charge of −3 isn't settled here either.", "As the Fermi level rises through the gap, the defect's charge seems to go from +2 to +1, then −1, then −3. (+2/+1) lies 1.05 eV above the valence-band top and 5.74 eV below the conduction-band bottom. (+1/−1) lies 5.22 eV above the valence-band top and 1.56 eV below the conduction-band bottom. It takes more than one electron at once (negative U), and there the charge 0 lies 0.70 eV higher. (−1/−3) isn't settled, and came out 6.18 eV above the valence-band top and 0.61 eV below the conduction-band bottom. It takes more than one electron at once (negative U), and there the charge −2 lies 0.85 eV higher.", "At a charge of +2, with four unpaired electrons and 96% of the atoms' spin on one Mn, it has 4 O at 1.88 to 2.01 Å, where Li had 4 O at 1.99 Å, and lies 0.4 Å off the site. At a charge of +1, with five unpaired electrons and 96% of the atoms' spin on one Mn, it has 4 O at 2.03 Å, where Li had 4 O at 1.99 Å. At a charge of −1, with five unpaired electrons and 96% of the atoms' spin on one Mn, it has 4 O at 1.99 to 2.26 Å, where Li had 4 O at 1.99 Å, and lies 0.4 Å off the site, and one O atom has moved 1.1 Å off its site. At a charge of −3, with five unpaired electrons and 95% of the atoms' spin on one Mn, it has 4 O at 2.00 to 2.27 Å, where Li had 4 O at 1.99 Å, and lies 0.4 Å off the site, and 2 O atoms have moved 1.1 Å off their sites.", "In HSE06 some of the charge is in a band at a charge of +4, so that state is left out.", "At a charge of +4 and −4 at least one starting structure didn't settle, or rearranged the whole cell, and is left out. Where Mn has a partly filled d or f shell, its levels are less sure, since its structures and spins come from semilocal functionals, and a hybrid too can misplace such a shell.", "HSE06 often makes so wide a gap too narrow, by a few tenths of an eV or, in the widest, by over 2 eV, so levels may lie further from one edge or both than is given, and one just inside the true gap may be missed."]}, "run_times": {"this_property": ["Our DFT code, r²SCAN single point (7 atoms, 5×5×5 k-mesh): 3 s on 4 vCPUs (AMD EPYC 9R45).", "Our DFT code, HSE06 single point with band energies (7 atoms, 75 k-points, bands at 3 k-points): 15 s on 16 vCPUs (AMD EPYC).", "Our DFT code, r²SCAN single point with band energies (7 atoms, 245 k-points, bands at 4 k-points): 6 s on 4 vCPUs (AMD EPYC).", "Our DFT code, r²SCAN DFPT Γ-point phonons, permittivity and Born charges with their ground state (7 atoms, 5×5×5 k-mesh, further k-points of its own for the field's response): 13 s on 4 vCPUs (AMD EPYC 9R45).", "pydefect, finite-size charge corrections, 63 runs: 2 to 3 s each on 4 vCPUs, summing to 2.2 min.", "Its runs, timed or not, include those on the perfect crystal, and the semilocal search for the defect's structures."]}}